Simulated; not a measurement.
{"formula": "CuGaAl4", "space_group": "I4_1/amd", "property": "relaxed structure and formation energy", "method": {"name": "r²SCAN", "program": "dft", "known_error": "On alloys and other crystals with few anions or none in our tests, it missed measured formation enthalpies by 0.05 eV per atom and volumes by 1.5% on average. Its competing phases and elements may have used any of our builds. Put on one zero, their energies agreed within 0.13 meV per atom in nine of ten, but about one magnetic run in fifty ended in another state."}, "notes": ["A learned potential took the relaxation's first steps, and DFT finished it. No distortion of lower symmetry was looked for, except any that an order of spins or orbitals brings, so the crystal may be unstable against one.", "The hull is built from a list of measured and predicted phases of these elements, in the same method. Most of those were relaxed by a learned potential and then loosely by DFT, which in a few left the potential's cell as it was.", "In our tests the cohesive energies of 22 transition metals missed by 0.4 eV per atom on average, and a compound carries its elements' errors in proportion.", "The states at the Fermi level are averaged over about 0.1 eV.", "The formation energy is relative to fcc Cu, α-Ga and fcc Al.", "Our list of phases has no other structure of this formula, so none was compared."], "values": {"formation_energy_eV_per_atom": -0.086, "energy_above_hull_meV_per_atom": 19, "cohesive_energy_eV_per_atom": 3.6, "band_gap_eV": 0.0, "states_at_fermi_level_per_eV_per_atom": 0.26, "unenhanced_sommerfeld_coefficient_mJ_per_K2_per_mol_of_atoms": 0.61, "density_g_per_cm3": 3.92, "volume_Å3_per_atom": 17.04, "magnetic_order": "none", "dimensions_of_bonding": 3, "is_polar": false, "nearest_neighbours_Å": {"Cu–Al": 2.49, "Ga–Al": 2.61}, "neighbours": {"Cu": "8 Al at 2.49 Å [cube]", "Ga": "8 Al at 2.61 Å [cube]", "Al": "2 Cu at 2.49 Å, 2 Ga at 2.61 Å and 6 Al at 2.76 to 3.16 Å"}, "lowest_mixture_of_other_formulas": [{"formula": "CuAl2", "space_group": "Fm-3m", "share_of_atoms": 0.5, "formation_energy_eV_per_atom": -0.211, "structure_is_from": "the Materials Project"}, {"formula": "Al", "share_of_atoms": 0.333}, {"formula": "Ga", "share_of_atoms": 0.167}], "energy_above_that_mixture_meV_per_atom": 19}, "structure": {"origin_choice": 2, "cell": {"a": 5.921, "c": 11.663}, "sites": [["Cu", "4a", 0, 0.75, 0.125], ["Ga", "4b", 0, 0.25, 0.375], ["Al", "16f", 0.2328, 0, 0]], "relaxed_in": "r²SCAN", "before_relaxation": {"source": "a calculated one from the Alexandria database", "space_group": "Imma", "cell": {"a": 5.951, "b": 6.057, "c": 11.679}, "sites": [["Cu", "4e", 0, 0.25, 0.1243], ["Ga", "4e", 0, 0.25, 0.626], ["Al", "8f", 0.2345, 0, 0], ["Al", "8g", 0.25, 0.0188, 0.25]]}}, "notes_on_the_results": {"notes": ["The crystal's relaxation began in space group Imma with 12 atoms in the primitive cell, and ended within 0.03 Å of the higher symmetry of space group I4_1/amd.", "No moments survive from a start with parallel spins."]}, "run_times": {"relaxation_and_ground_state": ["The learned potential PET-MAD, first guess at the structure, which DFT may not use (12 atoms): 22 s on 4 vCPUs (Intel Xeon).", "r²SCAN single point, 4 runs (12 atoms): from 7 s (147 k-points, light settings) to 14 s (432 k-points) on 4 vCPUs (AMD EPYC), summing to 41 s.", "r²SCAN relaxation, 2 runs (12 atoms): 12 s (432 k-points, 5 steps) and 15 s (200 k-points, 8 steps) on 16 vCPUs (AMD EPYC).", "r²SCAN single point with band energies (12 atoms, 245 k-points, bands at 105 k-points): 8 s on 16 vCPUs (AMD EPYC).", "Together these used 14 vCPU-minutes."]}}